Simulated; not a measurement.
{"formula": "Ca2Pt4CuSi3", "space_group": "P-4m2", "property": "optical response and colour of a metal", "method": {"name": "r²SCAN", "program": "dft", "known_error": "In our tests on 21 metals, its reflectance near 633 nm missed the measured one by 4 percentage points in the median, but by 19 to 28 in copper, TiN and AuAl₂, and in an earlier test by 38 in VN."}, "notes": ["The spectrum is that of independent particles, without local fields or spin–orbit coupling. The free electrons' damping isn't calculated, but taken as 0.1 eV. The transitions between bands are smeared by 0.1 eV, and their lifetimes, which would smooth peaks and dips, are left out.", "A reflectance is a flat surface's at normal incidence, and the colour is that of its mirror reflection in daylight. They and ε are means over polarisations. The film is free-standing and has that mean ε, and the sunlight is AM1.5G. The sphere is far smaller than the wavelength, and a value for a range is a mean over photon energy.", "The lowest plasmon is taken as the first energy at which ε₁ rises through zero with an ε₂ under 2, or under 5 if that zero is sharp. The strongest peak of energy loss can lie far higher. Over 8 eV ε₁ often grazes zero, so the plasmon can be many eV wide, and another zero could have counted. Its energy hasn't been tested against measurement."], "structure": {"cell": {"a": 4.177, "c": 9.962}, "sites": [["Ca", "2g", 0, 0.5, 0.258], ["Pt", "1a", 0, 0, 0], ["Pt", "1b", 0.5, 0.5, 0], ["Pt", "2g", 0, 0.5, 0.6344], ["Cu", "1c", 0.5, 0.5, 0.5], ["Si", "1d", 0, 0, 0.5], ["Si", "2g", 0, 0.5, 0.8697]], "relaxed_in": "r²SCAN", "starting_structure": "a calculated one from the Alexandria database"}, "values": {"unscreened_plasma_energy_of_free_electrons_eV": 4.67, "least_unscreened_plasma_energy_over_polarisations_eV": 3.52, "polarisation_of_plasmon_and_onset": "across c", "lowest_plasmon_eV": 15.28, "interband_onset_eV": null, "reflectance_percent": {"450 nm": 46, "550 nm": 55, "633 nm": 59, "650 nm": 60}, "permittivity_at_633_nm": {"ε1": -7.0, "ε2": 13}, "interband_ε2": {"0.5 eV": 67, "0.75 eV": 47, "1 eV": 30, "1.25 eV": 23, "1.5 eV": 21, "2 eV": 12, "3 eV": 8.1, "5 eV": 6.1}, "plasmonic_quality_−ε1/ε2_at_633_nm": 0.53, "colour_CIELAB": {"L*": 79, "a*": -1, "b*": 8, "C*": 8}, "sunlight_absorbed_by_an_opaque_piece_percent": 37, "daylight_through_a_10_nm_film_percent": 34, "width_of_hyperbolic_range_eV": 0.0, "absorption_of_a_small_sphere_in_water_um2_per_um3": {"400 to 700 nm": 25, "700 to 1350 nm": 5.9}, "mean_interband_ε2_from_800_to_2500_nm": 34}, "ground_state": {"method": "r²SCAN", "program": "dft", "energy_above_hull_meV_per_atom": 12, "magnetic_order": "none"}, "notes_on_the_results": {"notes": ["The free electrons' plasma energy is 4.67 eV (5.1 across c and 3.5 along c). The plasmon is given for light polarised across c, where the crystal conducts best. That polarisation's ε₁ first rises through zero at 2.82 eV, but with an ε₂ of 8.2 that is too damped to count as a plasmon. The lowest zero that is sharp, or has little loss, is the plasmon at 15.28 eV.", "For light polarised across c, the ε₂ of the transitions between bands is already over 1 at 0.3 eV, the lowest energy that is looked at, so no onset is given. A clear window, in which it stays under 1 just above the plasmon, is looked for only where the plasmon lies under 5 eV.", "At 633 nm, by axis, ε is −4.6 + 12i across c and −12 + 16i along c. Depending on the polarisation, it reflects 55% across c and 68% along c, a contrast of 13 points.", "The absorption of a small sphere of it in water has no strong, clear peak between 0.5 and 5 eV, but rises to 56 μm² per μm³ by 5 eV. The sphere's plasmon needs ε₁ near −3.5 and a small ε₂.", "From 5.68 eV to 7.90 eV, ε₁ is negative for one polarisation and positive for another, and that is the widest of several such stretches. But to count as hyperbolic it has to be larger in size than ε₂ in both, and no such range is 0.05 eV wide. Within that stretch it comes nearest at 6.88 eV, where ε is 0.55 + 4.7i across c and −0.80 + 4.7i along c."]}, "run_times": {"this_property": ["r²SCAN single point with independent-particle optics (10 atoms, 384 k-points, 192-point k-mesh for the optics, 148 bands, k·p interpolation between the k-points): 2.5 min on 4 vCPUs (AMD EPYC)."]}}